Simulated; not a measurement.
{"formula": "CaIrO3", "space_group": "Cmcm", "property": "a calculation that gave no result", "of": {"calculation": "magnetocrystalline anisotropy", "settings": {"functional": "r2SCAN", "self-consistent": false}}, "method": {"name": "magnetocrystalline anisotropy, for the crystal as relaxed in r²SCAN", "program": "dft"}, "notes": ["The remaining notes are on the crystal's structure and ground state.", "Without a U, r²SCAN can turn an insulating oxide or halide with moments into a metal.", "The magnetic orders were compared without spin–orbit coupling, which is strong on Ir, and can change which is lowest.", "r²SCAN can give a metal moments that are too large, or that the real one lacks, and can choose the wrong order."], "caution": "The crystal's structure or ground state is in some doubt; see the notes after the results.", "structure": {"cell": {"a": 3.17, "b": 9.777, "c": 7.288}, "sites": [["Ca", "4c", 0, 0.2483, 0.25], ["Ir", "4a", 0, 0, 0], ["O", "4c", 0, 0.9217, 0.25], ["O", "8f", 0, 0.3745, 0.5506]], "relaxed_in": "r²SCAN", "starting_structure": "a measured one from the Crystallography Open Database"}, "ground_state": {"method": "r²SCAN", "program": "dft", "energy_above_hull_meV_per_atom": 0, "magnetic_order": "antiferromagnetic", "kind_of_order_is_decided_in_this_method": false}, "notes_on_the_results": {"notes": ["The anisotropy is not settled, since the spins' response to spin–orbit coupling could not be solved.", "The remaining notes are on the crystal's structure and ground state.", "Learned potentials relaxed some other structures of this formula and put them higher, and DFT didn't calculate them, so one may still be lower.", "The magnetic order is undecided, since the lowest states are too close to rank with confidence.", "Spin–orbit coupling takes the ground state's density of states at the Fermi level from 0.24 to 0.34 per eV per atom."]}, "run_times": {"this_calculation": ["r²SCAN single point with force-theorem magnetic anisotropy, stopped by an error (20 atoms, 192 k-points, spin-polarised): 2.3 min on 16 vCPUs (AMD EPYC)."]}}